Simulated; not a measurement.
{"series": "Si atoms through openings in monolayer 1H-WS₂", "what_changes": "the opening", "about": "These values are gathered from the members' own records, and the series may have further members that aren't given here. A pair of members is compared in the methods that have both. The methods disagree on it if two put it in opposite orders, each by more than any stated margin, and it's otherwise too close to tell if one is within that margin. Signs are counted likewise. A percentage is null where the mean size is within the margin. Agreement between methods doesn't show that they're right.", "quantities": [{"quantity": "the barrier for one neutral atom to pass through, from where it lands on the upper face (0 where it falls into the opening; a low one can hide a deep trap, as it leaves out the energy to get away), in eV", "methods_and_checks": ["Plane-wave PAW DFT in VASP 6.6.1, on a neutral, free-standing sheet. r²SCAN+rVV10 (in TaS₂ and NbS₂, rev-vdW-DF2) relaxed the minima and paths, which the learned potential PET-MAD-S 1.6 proposed, and the other functionals are single points at its structures. Energies are static, with no zero-point terms. This kind missed its only measured barrier: r²SCAN+rVV10 gives 4.2 eV for H through flat graphene, four times the 1.0 eV that one lab infers for it (Sun et al., arXiv:1912.09220), perhaps of another process. H's binding to graphene is within 3% of a value inferred from its lifetime on graphite, and Si's bond in graphene's vacancy within 4% of its imaged length. Six of seven observed sites or moments are right. The exception is H on h-BN, which is seen on B in a thin film, and here rests unbonded. Nothing is checked for the chalcogenides, or for a barrier at a defect. The search can miss a lower path or minimum. Two random cases that were searched again, harder and from another seed, gave the same within 1 meV, which is too few to say how often. The cell's size is still untested for atoms. The other functionals are at the main one's lattice constant, so part of their spread is strain. In graphene and h-BN, RPBE gains about 0.8 eV for each Å by which the sheet's bonds lengthen in all, which can be most of a low barrier, and rev-vdW-DF2 a third of that. "], "members": [{"member": "no defect", "note": "In r²SCAN+rVV10 the top lies 2.0 eV over the free atom, so a landed atom leaves the sheet more easily than it passes, unless leaving has as high a barrier, which wasn't calculated. In r²SCAN+rVV10 the cell's moment is 2 μB at the upper landing and 0 at the top, so the barrier assumes that the spin changes freely on the way.", "r²SCAN+rVV10": 3.28, "HSE06+D3(BJ)": 2.91, "rev-vdW-DF2": 3.31, "RPBE+D3(0)": 3.52}, {"member": "one S vacancy in the upper face", "note": "In r²SCAN+rVV10 the top lies 0.7 eV over the free atom, so a landed atom leaves the sheet more easily than it passes, unless leaving has as high a barrier, which wasn't calculated. In r²SCAN+rVV10 the cell's moment is 2 μB at the upper landing and 0 at the top, so the barrier assumes that the spin changes freely on the way.", "r²SCAN+rVV10": 4.42, "HSE06+D3(BJ)": 4.42, "rev-vdW-DF2": 4.33, "RPBE+D3(0)": 4.35}, {"member": "two S vacancies, one in each face and as close as they can be", "r²SCAN+rVV10": 2.94, "HSE06+D3(BJ)": 2.93, "rev-vdW-DF2": 2.92, "RPBE+D3(0)": 2.92}], "agreement": {"margin": 0.1, "all methods": {"on_each_member's_sign": {"agree": 3, "disagree": 0}, "on_each_pair's_order": {"agree": 2, "disagree": 0, "too_close_to_tell": 1}}, "HSE06+D3(BJ) against r²SCAN+rVV10": {"on_each_member's_sign": {"agree": 3, "disagree": 0}, "on_each_pair's_order": {"agree": 2, "disagree": 0, "too_close_to_tell": 1}, "mean_difference": -0.127, "mean_absolute_difference_as_percent_of_the_mean_size": 3.6, "mean_absolute_difference_in_changes_between_members_as_percent_of_their_mean_size": 25.0}, "rev-vdW-DF2 against r²SCAN+rVV10": {"on_each_member's_sign": {"agree": 3, "disagree": 0}, "on_each_pair's_order": {"agree": 3, "disagree": 0}, "mean_difference": -0.0267, "mean_absolute_difference_as_percent_of_the_mean_size": 1.3, "mean_absolute_difference_in_changes_between_members_as_percent_of_their_mean_size": 8.1}, "RPBE+D3(0) against r²SCAN+rVV10": {"on_each_member's_sign": {"agree": 3, "disagree": 0}, "on_each_pair's_order": {"agree": 3, "disagree": 0}, "mean_difference": 0.05, "mean_absolute_difference_as_percent_of_the_mean_size": 3.1, "mean_absolute_difference_in_changes_between_members_as_percent_of_their_mean_size": 20.9}}}, {"quantity": "the atom's binding energy in the deepest minimum that was found at the opening with the sheet's atoms in their places, from the free atom (positive where it binds), in eV", "methods_and_checks": ["Plane-wave PAW DFT in VASP 6.6.1, on a neutral, free-standing sheet. r²SCAN+rVV10 (in TaS₂ and NbS₂, rev-vdW-DF2) relaxed the minima and paths, which the learned potential PET-MAD-S 1.6 proposed, and the other functionals are single points at its structures. Energies are static, with no zero-point terms. This kind missed its only measured barrier: r²SCAN+rVV10 gives 4.2 eV for H through flat graphene, four times the 1.0 eV that one lab infers for it (Sun et al., arXiv:1912.09220), perhaps of another process. H's binding to graphene is within 3% of a value inferred from its lifetime on graphite, and Si's bond in graphene's vacancy within 4% of its imaged length. Six of seven observed sites or moments are right. The exception is H on h-BN, which is seen on B in a thin film, and here rests unbonded. Nothing is checked for the chalcogenides, or for a barrier at a defect. The search can miss a lower path or minimum. Two random cases that were searched again, harder and from another seed, gave the same within 1 meV, which is too few to say how often. The cell's size is still untested for atoms. The other functionals are at the main one's lattice constant, so part of their spread is strain. In graphene and h-BN, RPBE gains about 0.8 eV for each Å by which the sheet's bonds lengthen in all, which can be most of a low barrier, and rev-vdW-DF2 a third of that. "], "members": [{"member": "no defect", "note": "In r²SCAN+rVV10 a minimum with an atom of the sheet out of its place lies 0.84 eV deeper.", "r²SCAN+rVV10": 1.33, "HSE06+D3(BJ)": 1.46, "rev-vdW-DF2": 1.36, "RPBE+D3(0)": 1.41}, {"member": "one S vacancy in the upper face", "r²SCAN+rVV10": 3.75, "HSE06+D3(BJ)": 4.2, "rev-vdW-DF2": 3.67, "RPBE+D3(0)": 3.49}, {"member": "two S vacancies, one in each face and as close as they can be", "r²SCAN+rVV10": 3.82, "HSE06+D3(BJ)": 4.46, "rev-vdW-DF2": 3.72, "RPBE+D3(0)": 3.52}], "agreement": {"margin": 0.1, "all methods": {"on_each_member's_sign": {"agree": 3, "disagree": 0}, "on_each_pair's_order": {"agree": 2, "disagree": 0, "too_close_to_tell": 1}}, "HSE06+D3(BJ) against r²SCAN+rVV10": {"on_each_member's_sign": {"agree": 3, "disagree": 0}, "on_each_pair's_order": {"agree": 2, "disagree": 0, "too_close_to_tell": 1}, "mean_difference": 0.407, "mean_absolute_difference_as_percent_of_the_mean_size": 13.7, "mean_absolute_difference_in_changes_between_members_as_percent_of_their_mean_size": 20.5}, "rev-vdW-DF2 against r²SCAN+rVV10": {"on_each_member's_sign": {"agree": 3, "disagree": 0}, "on_each_pair's_order": {"agree": 2, "disagree": 0, "too_close_to_tell": 1}, "mean_difference": -0.05, "mean_absolute_difference_as_percent_of_the_mean_size": 2.4, "mean_absolute_difference_in_changes_between_members_as_percent_of_their_mean_size": 5.2}, "RPBE+D3(0) against r²SCAN+rVV10": {"on_each_member's_sign": {"agree": 3, "disagree": 0}, "on_each_pair's_order": {"agree": 2, "disagree": 0, "too_close_to_tell": 1}, "mean_difference": -0.16, "mean_absolute_difference_as_percent_of_the_mean_size": 7.2, "mean_absolute_difference_in_changes_between_members_as_percent_of_their_mean_size": 15.3}}}]}